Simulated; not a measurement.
{"formula": "Pt2TlSn", "space_group": "Pmmn", "property": "orbital make-up of the electronic states", "method": {"name": "r²SCAN, with Löwdin's projections of the states", "program": "our DFT code", "known_error": "In our tests on 61 crystals, our DFT code and VASP agreed within 0.05 eV on a centre and 1 point on a share nine times in ten, but another choice of orbitals often changes a share by 10 to 60% of itself, and typically moves a centre by 0.1 eV, or by 0.3 for an early metal's d and 0.7 for a metal's p."}, "notes": ["Our DFT code projects the states on free atoms' orbitals, made orthogonal by Löwdin's method, and our own script averages over energy, so counts and shares are approximate.", "A shell's centre is the mean energy of the middle 80% of its filled states, over all its element's atoms, and its marks are the means around their 10% and 90% points. Its count includes its share of the bonds, so a formally empty shell has one too.", "Energies are from the Fermi level, and states are counted down to −12 eV, or −17 for Tl 6s, Tl 6p, Sn 5s and Sn 5p. A shell may have gaps between its marks, so its centre is a mean and needn't be a level. Weight in a distant band can pull a mark far out, and the centre too.", "Densities of states are of both spins, and are converged to about 5%, except beside narrow peaks and in dips. Those at the Fermi level are averaged over about 0.1 eV, so beside a steep edge they take in its tail.", "The rest of the states lies in shells that aren't named, such as most elements' outer s, or in no orbital, as between the atoms. Most metals' empty p shells aren't projected on, so their neighbours' counts and shares take in part of that weight.", "These states are calculated without spin–orbit coupling, which would split Pt 5d, Sn 5p and Tl 6p."], "structure": {"origin_choice": 2, "cell": {"a": 4.135, "b": 5.53, "c": 7.355}, "sites": [["Pt", "4e", 0.25, 0.0007, 0.2319], ["Tl", "2a", 0.25, 0.25, 0.5755], ["Sn", "2b", 0.25, 0.75, 0.9174]], "relaxed_in": "r²SCAN", "starting_structure": "a calculated one from the Alexandria database"}, "values": {"filled_shells": {"Pt 5d": {"electrons_per_atom": 9.0, "centre_eV": -3.37, "lower_mark_eV": -5.4, "upper_mark_eV": -1.8}, "Tl 6s": {"electrons_per_atom": 1.5, "centre_eV": -6.44, "lower_mark_eV": -8.7, "upper_mark_eV": -1.7}, "Tl 6p": {"electrons_per_atom": 1.8, "centre_eV": -3.51, "lower_mark_eV": -8.1, "upper_mark_eV": -0.5}, "Sn 5s": {"electrons_per_atom": 1.4, "centre_eV": -7.8, "lower_mark_eV": -10.0, "upper_mark_eV": -1.9}, "Sn 5p": {"electrons_per_atom": 2.4, "centre_eV": -3.97, "lower_mark_eV": -7.0, "upper_mark_eV": -0.7}}, "states_at_the_fermi_level_per_eV_per_atom": 0.36, "mean_states_per_eV_per_atom_in_ranges_from_the_fermi_level": {"−1.5 to 0 eV": 0.36, "−0.3 to 0 eV": 0.35, "0 to 0.3 eV": 0.36, "0 to 1.5 eV": 0.38}, "shares_at_the_fermi_level_percent": {"Pt 5d": 29, "Sn 5p": 27, "Tl 6p": 25, "Tl 6s": 6, "Sn 5s": 5, "the rest": 9}, "states_at_the_fermi_level_per_eV_per_atom_of_its_element": {"Pt 5d": 0.2, "Tl 6s": 0.081, "Tl 6p": 0.35, "Sn 5s": 0.072, "Sn 5p": 0.39}}, "ground_state": {"method": "r²SCAN", "program": "our DFT code", "energy_above_hull_meV_per_atom": 0, "magnetic_order": "none"}, "notes_on_the_results": {"notes": ["Within 1.5 eV of the Fermi level the density of states, per eV and atom and averaged over about 0.1 eV, is highest (0.53) at the lower end of that range. Within 1.5 eV of the Fermi level it is lowest (0.30) at −1.00 eV."]}, "run_times": {"this_property": ["Our DFT code, r²SCAN single point with density of states (8 atoms, 315 k-points, 1,728-point k-mesh for the density of states): 13 s on 16 vCPUs (AMD EPYC)."]}}